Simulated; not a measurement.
{"formula": "CuZnPu2O8", "space_group": "Cmmm", "property": "magnetic ground state among collinear orders", "method": {"name": "r²SCAN", "program": "dft", "known_error": "On compounds of Ce, Yb and the actinides in our tests, it told rightly whether a magnet has a net moment or is an antiferromagnet in 29 of 41, and gave moments to 30 of 43 that have no magnetic order."}, "notes": ["The moments are spins alone, and a site's is that within a sphere whose radius is about 0.4 of its atom's shortest bond.", "A label such as O1 counts that element's sites, in the structure's order.", "The values with spin–orbit coupling rest on a further run, with no atom moved and the spins started along c. All the others leave it out. A small change in an actinide's spin doesn't show that the coupling matters little.", "A partly filled 5f shell has several states in r²SCAN, and a calculation can end in one that is up to 0.1 eV per atom above the lowest, with another gap and another ranking of the magnetic orders.", "The moments on plutonium are the spins alone, without the orbital moment, which opposes the spin and is usually as large or larger. The real moments on plutonium, and their order, may be quite different, or they may vanish.", "r²SCAN puts the filled 5f levels of plutonium too high and the empty ones too low, so the real gap may be much wider than r²SCAN's, as it was by 1.5 to 2 eV in our tests of three dioxides."], "caution": "Some of these results are doubtful; see the notes after them.", "values": {"magnetic_order": "ferrimagnetic", "kind_of_order_is_decided_in_this_method": false, "net_moment_μB_per_formula_unit": 3.0, "magnetisation_T": 0.24, "site_moments_μB": {"Cu": -0.67, "Pu": 1.9, "O1": -0.15, "O2": -0.08, "O3": -0.15}, "with_spin_orbit": {"sizes_of_spin_moments_μB": {"Cu": 0.66, "Pu": 1.74, "O": 0.12}, "net_spin_moment_μB_per_formula_unit": 2.77}, "without_it_on_the_same_k_points": {"sizes_of_spin_moments_μB": {"Cu": 0.67, "Pu": 1.9, "O": 0.13}, "net_spin_moment_μB_per_formula_unit": 3.0}, "list_of_orders": [{"order": "spins opposed in none of the Pu–Pu pairs at 3.49 Å, none at 3.51 Å, half of the Cu–Pu pairs at 3.64 Å and half at 3.69 Å", "energy_meV_per_magnetic_atom": -21}, {"order": "spins opposed in none of the Pu–Pu pairs at 3.49 Å, none at 3.51 Å, all of the Cu–Pu pairs at 3.64 Å and none at 3.69 Å", "energy_meV_per_magnetic_atom": -4.7}, {"order": "the ground state's order (spins opposed in none of the Pu–Pu pairs at 3.49 Å, none at 3.51 Å, all of the Cu–Pu pairs at 3.64 Å and all at 3.69 Å)", "energy_meV_per_magnetic_atom": 0}, {"order": "spins opposed in all of the Pu–Pu pairs at 3.49 Å, none at 3.51 Å, half of the Cu–Pu pairs at 3.64 Å and half at 3.69 Å", "energy_meV_per_magnetic_atom": 2.5}]}, "structure": {"cell": {"a": 6.366, "b": 6.512, "c": 7.025}, "sites": [["Cu", "2a", 0, 0, 0], ["Zn", "2d", 0, 0, 0.5], ["Pu", "4l", 0, 0.5, 0.2492], ["O", "4g", 0.2952, 0, 0], ["O", "4h", 0.299, 0, 0.5], ["O", "8n", 0, 0.2109, 0.2488]], "relaxed_in": "r²SCAN", "starting_structure": "a calculated one from the Alexandria database"}, "ground_state": {"method": "r²SCAN", "program": "dft", "energy_above_hull_meV_per_atom": 70}, "notes_on_the_results": {"notes": ["By their coarse meshes of k-points, the list's energies can be several meV off.", "The magnetic order is undecided, since the lowest states are too close to rank with confidence. One of them has opposed spins and no net moment, and the values are for another. Spins are parallel out to 3.52 Å, and opposed in all of the Cu–Pu pairs at 3.63 Å and in all at 3.70 Å.", "This is the lowest state found from 14 collinear starts. The list's distances and energies, per Cu or Pu atom, are from rougher runs with fewer k-points, on the structure to which parallel spins first relaxed. With the two compared states relaxed and with the full k-points, the lowest of them no longer lies lower. Some spins of a parallel start turned over by themselves, so there is no relaxed parallel state to compare with. The gap depends on the order: in r²SCAN and on the same k-points, another state, with opposed spins and no net moment, has a gap that is 0.40 eV wider. The list leaves out further states, from +2.2 up.", "The state that parallel spins led to gains 31 meV per Cu or Pu atom by a distortion that changes the crystal's symmetry, to which an opposed order led. Much of that gain may come from another filling of the f orbitals, and not from the atoms' moves.", "A distortion to a lower symmetry strains the crystal by up to 0.8% and shifts atoms by up to 0.09 Å, which is averaged out in the structure that is given."]}}